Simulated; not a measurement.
{"formula": "Hf10VSnSb4", "space_group": "I422", "property": "Bader charges", "method": {"name": "r²SCAN, with Bader's analysis of the density", "program": "our DFT code", "known_error": "In our tests on over 100 crystals, our DFT code's and VASP's mean charges of an element differed by 0.01 e in the median, and by about 0.3 e at most, in perchlorates, where our DFT code's match a calculation with all the electrons."}, "notes": ["Sites are numbered by element in the order of the structure's list, and are given only where an element's atoms differ by 0.05 e or more.", "A Bader charge is not an oxidation state: in a salt it's usually smaller, and in an alloy it also counts how the atoms share the space.", "Our own script averages the atoms' charges, and gives any maximum of the density on a bond between two like atoms of a non-metal or metalloid to those atoms.", "Electrons between the atoms, as in an electride, count as an atom's unless the density has a maximum there.", "The values leave out spin–orbit coupling.", "The remaining notes are on the crystal's structure and ground state.", "r²SCAN can give a metal moments that are too large, or that the real one lacks, and can choose the wrong order."], "structure": {"cell": {"a": 11.02, "c": 5.594}, "sites": [["Hf", "4c", 0, 0.5, 0], ["Hf", "16k", 0.0762, 0.2177, 0.2359], ["V", "2a", 0, 0, 0], ["Sn", "2b", 0, 0, 0.5], ["Sb", "8j", 0.1636, 0.6636, 0.25]], "relaxed_in": "r²SCAN", "starting_structure": "a calculated one, made by putting other elements into a structure from the Materials Project or the Crystallography Open Database and relaxing it with the learned potential PET-OMat"}, "values": {"mean_charges_e": {"Hf": 0.91, "V": -0.58, "Sn": -1.82, "Sb": -1.68}, "charges_of_unlike_sites_e": {"Hf1": 0.81, "Hf2": 0.94}, "mean_basin_volumes_Å3": {"Hf": 17.8, "V": 17.7, "Sn": 27.3, "Sb": 29.2}}, "ground_state": {"method": "r²SCAN", "program": "our DFT code", "energy_above_hull_meV_per_atom": 3, "magnetic_order": "antiferromagnetic"}, "run_times": {"this_property": ["Our DFT code, r²SCAN single point with Bader charges (32 atoms, 144 k-points, spin-polarised): 15 min on 16 vCPUs (Intel Xeon)."]}}